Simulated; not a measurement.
{"material": "Re on ZnO(0001)", "family": "contacts to zinc oxide and gallium oxide", "design": {"semiconductor": "ZnO", "face": "(0001)", "contact": "Re"}, "name": "Re on ZnO(0001)", "semiconductor": "ZnO", "semiconductor_face": "(0001)", "contact": "Re", "contact_structure": "hcp", "contact_space_group": "P6_3/mmc", "spin": "none, so any magnetic order is left out", "terminating_element": null, "segregated_element": null, "method": "Periodic cells of alternating semiconductor and contact, each with two interfaces and its own orientation of the contact, which takes the strain. The learned potential PET-MAD chose each cell's endings and arrangement. Our DFT code then relaxed all but the semiconductor's middle in r²SCAN (PAW, 480 eV). A barrier joins r²SCAN's Fermi level to the bulk's HSE06 band edges through the electrostatic potential in that middle, with spin–orbit coupling in the valence edge. It is the named face's, and the interface energy is the mean of that face's and the opposite one's. The interface energy is against the bulk semiconductor and the strained contact, whose strain energy is the learned potential's, at the chemical potentials given, which are in the middle of any range that is left free, and against the pure element for any added atoms. That with no reservoir has each cell at the potentials that favour it least, of those that the two crystals allow. A relaxation has settled once its forces are under 0.12 eV/Å and the next step promises under 0.03 eV, or once they are under 0.35 eV/Å and two steps have gained under 0.03 eV.", "check_against_measurements": {"summary": "This method failed its comparison with measurements on such contacts. Against published electron barriers of 28 contacts on ZnO and β-Ga₂O₃, it was 0.57 eV off (root mean square), and 0.28 eV too low on average. The difference between two contacts was 0.75 eV off, which is worse than the 0.25 eV of predicting none, as it makes barriers vary with the metal far more than measured ones do. Compounds and interface energies are unchecked. That comparison came before the search was made to favour stoichiometric faces, and a rerun of most of its cases was still worse than predicting none. The calculated gaps of ZnO and β-Ga₂O₃ are only 2.50 and 4.19 eV, against a measured 3.35 (as quoted in Allen's thesis, University of Canterbury, 2008) and 4.88 (as quoted by Mock et al., Physical Review B 96, 245205, 2017), so hole barriers are probably too low. So these values are this method's, and aren't known to be a real contact's.", "properties": {}}, "notes": ["with one cell, the barrier is that of the arrangement found, and another search could give a different one", "on this polar face the barrier is rough, as the potential's slope in the semiconductor's middle is followed in a straight line to the face", "every interface is clean and at 0 K; the search lets the outer 3 to 4 Å of each crystal mix, which for a reactive metal can take up most or all of the contact, as that may be only 11 Å thick", "the search is short and can miss the lowest arrangement, and the barriers have no image lowering or band bending", "the k-mesh is shifted to leave out the zone's centre, so states at a band's very edge aren't sampled; a negative barrier means that the Fermi level lies in the band, and its size is rough", "VASP supplied the band edges' small steps from the k-mesh to the true extrema, and the spin–orbit shift", "in choosing the cells, any more or less O than a stoichiometric face has was priced at whichever end of the semiconductor's range of chemical potentials favours it least", "the search could add or remove outer atoms, so the element that meets the contact needn't be the one that usually ends this face"], "caution": "Some of these results are doubtful; see the notes after them.", "electron_barrier_eV": -1.08, "hole_barrier_eV": 3.58, "hse06_band_gap_eV": 2.5, "interface_energy_J_per_m2": 0.73, "interface_energy_with_no_reservoir_J_per_m2": 2.18, "values_are": "means over the cells", "cells_without_a_result": 0, "barrier_standard_error_eV": 0.27, "barrier_standard_error_is": "from the 0.27 eV by which such a contact's cells usually scatter", "chemical_potentials_against_the_elements_eV": {"Zn": -1.64, "O": -1.64, "Re": 0.0}, "cells": [{"contact_face": "(0001)", "contact_strains_percent": [1.7, 1.7], "area_angstrom2": 27.3, "formula": "O26Re28Zn23", "electron_barrier_eV": -1.08, "hole_barrier_eV": 3.58, "interface_energy_J_per_m2": 0.73, "rough_electron_barrier_at_the_opposite_face_eV": 1.55, "k_mesh": [6, 6, 1], "largest_force_eV_per_angstrom": 0.068, "relaxation_settled": true, "thickest_mixed_layer_angstrom": 0.0, "contact_atoms": 28, "contact_atoms_over_3.6_angstrom_from_the_semiconductors": 16, "structure_from_the_learned_potential": {"lattice_angstrom": [[0.0, 5.61, 0.0], [-4.858, -2.805, 0.0], [0.885, 0.106, 36.811]], "species": ["Re", "Re", "Re", "Re", "Re", "Re", "Re", "Re", "O", "O", "Zn", "Zn", "O", "O", "O", "Zn", "Zn", "Zn", "O", "O", "O", "Zn", "Zn", "Zn", "O", "O", "O", "Zn", "Zn", "Zn", "O", "O", "O", "Zn", "Zn", "Zn", "O", "O", "O", "Zn", "Zn", "Zn", "O", "O", "O", "Zn", "Zn", "Zn", "O", "O", "O", "Zn", "Zn", "Zn", "O", "O", "O", "Re", "Re", "Re", "Re", "Re", "Re", "Re", "Re", "Re", "Re", "Re", "Re", "Re", "Re", "Re", "Re", "Re", "Re", "Re", "Re"], "cartesian_positions_angstrom": [[-3.296, 0.366, -14.577], [-3.287, 3.151, -14.57], [-0.892, 1.767, -14.5], [-0.896, 4.561, -14.499], [-4.092, -1.11, -12.484], [-4.134, 1.817, -12.448], [-1.702, 3.129, -12.402], [-1.604, 0.349, -12.35], [-3.368, 0.354, -11.266], [-1.614, 2.982, -10.446], [-0.497, 1.48, -9.982], [-1.206, 4.763, -9.962], [-0.01, 1.842, -8.179], [-1.58, -0.899, -8.1], [-3.254, 1.871, -8.06], [-3.258, 0.035, -7.576], [-1.671, 2.798, -7.542], [-4.782, 2.8, -7.421], [-3.243, -0.014, -5.562], [-0.004, 0.01, -5.466], [-1.611, 2.812, -5.545], [-0.0, 1.89, -4.907], [-1.636, 4.671, -4.916], [-3.223, 1.853, -4.926], [0.0, 1.87, -2.929], [-1.619, 4.675, -2.929], [-3.239, 1.87, -2.929], [-3.239, 0.0, -2.296], [0.0, 0.0, -2.296], [-1.619, 2.805, -2.296], [-3.239, 0.0, -0.316], [0.0, 0.0, -0.316], [-1.619, 2.805, -0.316], [0.0, 1.87, 0.316], [-1.619, 4.675, 0.316], [-3.239, 1.87, 0.316], [0.0, 1.87, 2.296], [-1.619, 4.675, 2.296], [-3.239, 1.87, 2.296], [-3.239, 0.0, 2.929], [0.0, 0.0, 2.929], [-1.619, 2.805, 2.929], [-3.255, -0.008, 4.929], [-0.001, 0.017, 4.93], [-1.606, 2.797, 4.93], [-0.002, 1.87, 5.557], [-1.622, 4.674, 5.483], [-3.241, 1.869, 5.483], [-1.622, -0.935, 7.472], [-3.241, 1.87, 7.473], [-0.002, 1.87, 7.628], [-1.658, 2.826, 8.098], [-0.003, 5.568, 8.097], [-3.205, 0.02, 8.099], [-2.403, 3.276, 9.985], [-2.459, 0.45, 9.987], [-0.021, 4.716, 9.988], [-0.761, 3.214, 11.259], [-0.79, 0.56, 11.259], [-3.331, -0.944, 11.258], [-3.248, 1.881, 11.265], [-2.428, 3.286, 13.387], [-2.433, 0.468, 13.387], [-4.869, 1.882, 13.39], [-4.862, -0.927, 13.433], [-3.243, 1.878, 15.58], [-0.821, 3.29, 15.631], [-3.232, -0.928, 15.635], [-0.825, 0.468, 15.634], [-2.435, 0.477, 17.847], [-4.861, -0.93, 17.814], [-2.434, 3.272, 17.841], [-4.857, 1.874, 17.824], [-3.254, 1.876, 20.035], [-0.802, 3.276, 20.025], [-3.248, -0.933, 20.033], [-0.805, 0.472, 20.02]]}, "structure_relaxed_in_r2scan": {"lattice_angstrom": [[0.0, 5.61, 0.0], [-4.858, -2.805, 0.0], [0.829, 0.147, 36.825]], "species": ["Re", "Re", "Re", "Re", "Re", "Re", "Re", "Re", "O", "O", "Zn", "Zn", "O", "O", "O", "Zn", "Zn", "Zn", "O", "O", "O", "Zn", "Zn", "Zn", "O", "O", "O", "Zn", "Zn", "Zn", "O", "O", "O", "Zn", "Zn", "Zn", "O", "O", "O", "Zn", "Zn", "Zn", "O", "O", "O", "Zn", "Zn", "Zn", "O", "O", "O", "Zn", "Zn", "Zn", "O", "O", "O", "Re", "Re", "Re", "Re", "Re", "Re", "Re", "Re", "Re", "Re", "Re", "Re", "Re", "Re", "Re", "Re", "Re", "Re", "Re", "Re"], "cartesian_positions_angstrom": [[-3.254, 0.338, -14.573], [-3.208, 3.131, -14.562], [-0.875, 1.781, -14.525], [-0.865, 4.514, -14.523], [-4.074, -1.119, -12.482], [-4.094, 1.768, -12.451], [-1.67, 3.124, -12.334], [-1.553, 0.324, -12.37], [-3.319, 0.321, -11.272], [-1.726, 2.964, -10.402], [-0.517, 1.491, -10.008], [-1.177, 4.74, -9.968], [-0.029, 1.858, -8.199], [-1.586, -0.885, -8.108], [-3.271, 1.878, -8.04], [-3.268, 0.04, -7.58], [-1.685, 2.809, -7.544], [-4.796, 2.823, -7.42], [-3.248, -0.013, -5.559], [-0.009, 0.015, -5.461], [-1.616, 2.816, -5.542], [-0.005, 1.896, -4.908], [-1.64, 4.676, -4.918], [-3.228, 1.857, -4.935], [0.0, 1.87, -2.929], [-1.619, 4.675, -2.929], [-3.239, 1.87, -2.929], [-3.239, 0.0, -2.296], [0.0, 0.0, -2.296], [-1.619, 2.805, -2.296], [-3.239, 0.0, -0.316], [0.0, 0.0, -0.316], [-1.619, 2.805, -0.316], [0.0, 1.87, 0.316], [-1.619, 4.675, 0.316], [-3.239, 1.87, 0.316], [0.0, 1.87, 2.296], [-1.619, 4.675, 2.296], [-3.239, 1.87, 2.296], [-3.239, 0.0, 2.929], [0.0, 0.0, 2.929], [-1.619, 2.805, 2.929], [-3.255, -0.008, 4.922], [-0.001, 0.018, 4.922], [-1.606, 2.798, 4.922], [-0.001, 1.871, 5.573], [-1.62, 4.676, 5.495], [-3.24, 1.871, 5.492], [-1.621, -0.933, 7.477], [-3.24, 1.872, 7.473], [-0.002, 1.872, 7.616], [-1.653, 2.824, 8.116], [-0.001, 5.576, 8.116], [-3.21, 0.02, 8.117], [-2.407, 3.256, 9.998], [-2.457, 0.465, 9.997], [0.009, 4.706, 9.998], [-0.776, 3.236, 11.276], [-0.792, 0.518, 11.275], [-3.287, -0.939, 11.276], [-3.238, 1.874, 11.272], [-2.418, 3.286, 13.373], [-2.418, 0.452, 13.369], [-4.877, 1.875, 13.374], [-4.86, -0.93, 13.39], [-3.238, 1.868, 15.638], [-0.813, 3.275, 15.649], [-3.244, -0.934, 15.645], [-0.813, 0.472, 15.651], [-2.44, 0.471, 17.835], [-4.862, -0.948, 17.828], [-2.447, 3.264, 17.823], [-4.855, 1.87, 17.824], [-3.242, 1.878, 20.043], [-0.806, 3.288, 20.03], [-3.25, -0.93, 20.042], [-0.807, 0.474, 20.043]]}}], "notes_on_the_results": {"notes": ["in cell 1 the two interfaces together hold much more O than the semiconductor's formula gives, as the search could add and remove atoms; a real contact with less O to draw on could have another barrier", "at electron barriers under 0.37 eV the Fermi level is inside r²SCAN's own conduction band, whose electrons may hold the barrier up", "the search could add or remove atoms at the chemical potentials given, as if from a reservoir, and the interface energy includes what that gained; had the two crystals been their only source, with pure elements left over, the same cells would give 2.18 J/m², or less if those elements reacted in turn"]}, "run_times": ["structure search with the learned potential PET-MAD (77 atoms): 608 s on 16 vCPUs (AMD EPYC).", "r²SCAN relaxation in our DFT code (77 atoms): 160 s on 16 vCPUs (AMD EPYC).", "r²SCAN single point in our DFT code (77 atoms): 181 s on 16 vCPUs (AMD EPYC)."]}